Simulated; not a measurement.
{"series": "Sb in place of Si at the grain boundaries of CoSi (B20)", "what_changes": "the boundary", "about": "These values are gathered from the members' own records, and the series may have further members that aren't given here. A pair of members is compared in the methods that have both. The methods disagree on it if two put it in opposite orders, each by more than any stated margin, and it's otherwise too close to tell if one is within that margin. Signs are counted likewise. A percentage is null where the mean size is within the margin. Agreement between methods doesn't show that they're right.", "quantities": [{"quantity": "segregation energy, in eV: the guest's lowest form at the boundary less its lowest in the bulk, so negative where it's bound"}, {"quantity": "change in the ideal work of separation, in eV for each guest, when the boundary is parted into two free faces, with the guest in its lowest form on or just under either face"}]}